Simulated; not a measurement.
{"formula": "Cd5OS4", "space_group": "I-4m2", "property": "doping limits", "method": {"name": "r²SCAN supercells of the charged native defects, at one k-point, corrected for their size, and set against HSE06's band edges", "program": "VASP 6.6.1, with our DFT code for the band edges and the permittivity, and pydefect 0.10.1 for the correction", "known_error": "Where two crystals' limits differed by 0.75 eV or more, the one with the lower value had reached the higher measured carrier density in 26 of 26 p-type pairs, mostly against three oxides, and 36 of 47 n-type ones, and in wide gaps the limits can be too hopeful by 0.7 eV or more."}, "notes": ["The limits are from vacancies of Cd, O and S; interstitial Cd, O and S; the antisites O on Cd, S on Cd, Cd on O and Cd on S. Net charges are in brackets, with any spin. With its electrons paired, each is taken at its usual charges, or, if it has none, at growing charges of both signs, up to one that is too great for it, and beyond 4 only as far as its ions' full charges lead. Unpaired electrons are tried where one of those states has a level for them. A listed state needn't be the defect's stable one anywhere in the gap, and at a high charge may include carriers that the host traps beside it. The supercell has 90 atoms, and its images lie 12.3 Å apart. There, at one mean-value k-point, away from Γ, VASP relaxed 68 defect structures with PBEsol, and then, with r²SCAN, each defect's best at each charge that it held. A relaxation stops, often at its first step in the second functional, once it is predicted to gain under 4 meV more in the first or 8 meV in the second, and that gain is counted. One that runs out of steps may have up to 50 meV left. The size correction (after Kumagai and Oba) uses a static permittivity of 9.7 to 10.2 by axis.", "A limit is the Fermi level at which the first of these native defects costs nothing, and says nothing of whether a dopant dissolves or is shallow.", "The remaining notes are on the crystal's structure and ground state.", "The gap of an oxide of Zn, Cd, In or tetravalent Sn in r²SCAN is often half the real one."], "caution": "Some of these results are doubtful; see the notes after them.", "structure": {"cell": {"a": 4.093, "c": 27.639}, "sites": [["Cd", "2a", 0, 0, 0], ["Cd", "4e", 0, 0, 0.2165], ["Cd", "4e", 0, 0, 0.3913], ["O", "2c", 0, 0.5, 0.25], ["S", "4f", 0, 0.5, 0.0543], ["S", "4f", 0, 0.5, 0.6627]], "relaxed_in": "r²SCAN", "starting_structure": "a calculated one, made by putting other elements into a structure from the Materials Project or the Crystallography Open Database and relaxing it with the learned potential PET-OMat"}, "values": {"host_band_gap_eV": 1.74, "p_type_limit_above_valence_band_eV": 0.79, "n_type_limit_below_conduction_band_eV": -1.29, "growth_for_these_limits": "the best for each doping"}, "ground_state": {"method": "r²SCAN", "program": "our DFT code", "energy_above_hull_meV_per_atom": 48, "magnetic_order": "none"}, "notes_on_the_results": {"notes": ["Aligned by the mean electrostatic potential, HSE06's valence-band top lies 0.40 eV below r²SCAN's, and its conduction-band bottom 0.18 eV above r²SCAN's, whose gap is 1.16 eV with the supercell's settings. The chemical potentials are bounded by the crystal's competing phases, calculated in our DFT code with r²SCAN at 0 K, and by O₂ at 1000 K and 1 bar, with free energies from CODATA and the NIST-JANAF tables. Any lower form of its own formula is ignored. These energies put the crystal 48 meV per atom above its competing phases of other formulas, so it is taken as level with them, which narrows the chemical potentials' range or fixes them.", "p-type limit: 0.79 eV, counted from the valence-band top into the gap. With the Fermi level there, the O vacancy (2+) costs nothing. This is with chemical potentials, counted from the elements at 0 K, of −0.61 eV for Cd, −1.90 eV for O and −1.01 eV for S, in equilibrium with solid CdO from the Materials Project, solid CdS from the Materials Project and solid Cd₃O₂(SO₄) from OQMD. The limit depends on how stable solid Cd₃O₂(SO₄) really is, for which only a predicted structure was used.", "In that growth, with the Fermi level at the valence-band top, the formation energies, in the order in which the donors would pin it, are −1.57 eV for the O vacancy (2+), −1.05 eV for interstitial Cd (2+), −0.78 eV for the S vacancy (2+), −0.55 eV for Cd on O (2+), −0.67 eV for Cd on O (3+, spin 1/2), −0.87 eV for Cd on O (4+), −0.24 eV for Cd on S (4+), −0.11 eV for Cd on S (3+, spin 1/2), 0.07 eV for Cd on S (2+), 1.26 eV for S on Cd (2+) and 5.02 eV for O on Cd (+, spin 1/2). Around the O vacancy (2+), its 4 nearest Cd (at first 2.25 Å away) move about 0.8 Å outwards.", "n-type limit: −1.29 eV, counted from the conduction-band bottom into the gap, and so inside the band. Only with the Fermi level there would the Cd vacancy (2−) cost nothing. This is with chemical potentials, counted from the elements at 0 K, of 0.00 eV for Cd, −2.51 eV for O and −1.62 eV for S, in equilibrium with elemental Cd, solid CdO from the Materials Project and solid CdS from the Materials Project.", "In that growth, with the Fermi level at the conduction-band bottom, the formation energies, in the order in which the acceptors would pin it, are 2.58 eV for the Cd vacancy (2−), 2.81 eV for interstitial O (2−), 8.21 eV for O on Cd (4−), 4.73 eV for O on Cd (2−), 4.84 eV for interstitial S (2−), 7.39 eV for O on Cd (3−, spin 1/2), 2.66 eV for interstitial O (−, spin 1/2), 3.73 eV for the Cd vacancy (−, spin 1/2) and 4.77 eV for O on Cd (−, spin 1/2). Where a defect costs more at a greater charge, by these energies it never takes that charge with the Fermi level in the gap. Around the Cd vacancy (2−), its 2 nearest O (at first 2.25 Å away) move about 0.35 Å outwards, and its 2 nearest S (at first 2.53 Å away) move about 0.3 Å inwards.", "O on Cd (2+), S on Cd (4+) and S on Cd (3+) are left out, since each doesn't hold that charge here, and takes electrons from the valence band or from distant atoms. The S vacancy (2−), the S vacancy (−), interstitial S (−), Cd on O (2−), Cd on O (−), Cd on S (2−) and Cd on S (−) are left out, since each doesn't hold that charge here, and gives electrons to the conduction band or to distant atoms. Whether a defect holds a charge was tested only in PBEsol or r²SCAN, so a state that is left out might be held with the Fermi level between r²SCAN's band edge and HSE06's. The n-type limit lies beyond r²SCAN's own band edge, so such a state could pin the Fermi level sooner. A hole or an electron in a wide orbital that is made of a band's own states is taken to move with that band's edge from r²SCAN to HSE06. The formation energies above include that change, which is 0.40 eV for O on Cd (+, spin 1/2) and 0.40 eV for the Cd vacancy (−, spin 1/2). Far inside a band, a charge state that wasn't calculated can form first. So may one that the defect doesn't hold at the band's edge. Such a limit can therefore be too hopeful, by up to about 1 eV."]}, "run_times": {"this_property": ["Our DFT code, r²SCAN single point (10 atoms, 49 k-points): 9 s on 4 vCPUs (AMD EPYC).", "Our DFT code, HSE06 single point with band energies (10 atoms, 81 k-points, bands at 1 k-point): 65 s on 16 vCPUs (AMD EPYC).", "Our DFT code, r²SCAN single point with band energies (10 atoms, 147 k-points, bands at 4 k-points): 14 s on 4 vCPUs (AMD EPYC).", "Our DFT code, r²SCAN DFPT Γ-point phonons, permittivity and Born charges with their ground state (10 atoms, 128 k-points, further k-points of its own for the field's response): 92 s on 16 vCPUs (AMD EPYC).", "pydefect, finite-size charge corrections, 88 runs: 2 to 4 s each on 4 vCPUs (AMD EPYC), summing to 3.9 min.", "Its runs, timed or not, include those on the perfect crystal, and any on an element, but not those behind its hull of competing phases."]}}